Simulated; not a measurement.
{"formula": "TiPd", "space_group": "Pmma", "property": "relaxed structure and formation energy", "method": {"name": "r²SCAN", "program": "dft", "known_error": "On alloys and other crystals with few anions or none in our tests, it missed measured formation enthalpies by 0.05 eV per atom and volumes by 1.5% on average."}, "notes": ["A learned potential took the relaxation's first steps, and DFT finished it. No distortion of lower symmetry was looked for, except any that an order of spins or orbitals brings, so the crystal may be unstable against one.", "The hull is built from a list of measured and predicted phases of these elements, in the same method. Most of those were relaxed by a learned potential and then loosely by DFT, which in a few left the potential's cell as it was.", "In our tests the cohesive energies of 22 transition metals missed by 0.4 eV per atom on average, and a compound carries its elements' errors in proportion.", "The states at the Fermi level are averaged over about 0.1 eV.", "A real form can lie above another if it is made at high pressure or temperature. DFT can also misrank two forms, as r²SCAN puts rutile above anatase, and hcp Co above bcc.", "r²SCAN can give a metal moments that are too large, or that the real one lacks, and can choose the wrong order."], "caution": "Some of these results are doubtful; see the notes after them.", "structure": {"cell": {"a": 4.508, "b": 2.837, "c": 4.856}, "sites": [["Ti", "2e", 0.25, 0, 0.1934], ["Pd", "2f", 0.25, 0.5, 0.6822]], "relaxed_in": "r²SCAN", "before_relaxation": {"source": "a calculated one from the Materials Project", "space_group": "Pmma", "cell": {"a": 4.57, "b": 2.775, "c": 4.876}, "sites": [["Ti", "2e", 0.25, 0, 0.2025], ["Pd", "2f", 0.25, 0.5, 0.6866]]}}, "values": {"formation_energy_eV_per_atom": -0.549, "energy_above_hull_meV_per_atom": 6, "cohesive_energy_eV_per_atom": 4.94, "band_gap_eV": 0.0, "states_at_fermi_level_per_eV_per_atom": 0.92, "unenhanced_sommerfeld_coefficient_mJ_per_K2_per_mol_of_atoms": 2.16, "density_g_per_cm3": 8.25, "volume_Å3_per_atom": 15.53, "magnetic_order": "antiferromagnetic", "kind_of_order_is_decided_in_this_method": false, "net_moment_μB_per_formula_unit": 0.0, "dimensions_of_bonding": 3, "is_polar": false, "nearest_neighbours_Å": {"Ti–Pd": 2.73}, "neighbours": {"Ti": "8 Pd (4 at 2.73, 2 at 2.77 and 2 at 2.86 Å) and 4 Ti (2 at 2.84 and 2 at 2.93 Å) [anticuboctahedron]", "Pd": "8 Ti (4 at 2.73, 2 at 2.77 and 2 at 2.86 Å) and 4 Pd (2 at 2.84 and 2 at 2.87 Å) [anticuboctahedron]"}, "lowest_mixture_of_other_formulas": [{"formula": "Ti2Pd3", "space_group": "Cmcm", "share_of_atoms": 0.625, "formation_energy_eV_per_atom": -0.616, "structure_is_from": "the Materials Project"}, {"formula": "Ti2Pd", "space_group": "I4/mmm", "share_of_atoms": 0.375, "formation_energy_eV_per_atom": -0.453, "structure_is_from": "the Materials Project"}], "energy_above_that_mixture_meV_per_atom": 5}, "measured": ["Measured on TiPd (Pm-3m): volume 16.08 Å³/atom (diffraction)."], "notes_on_the_results": {"notes": ["The formation energy is relative to ω-Ti (lower in r²SCAN than its usual form) and fcc Pd (ferromagnetic in r²SCAN, unlike the real metal; the moments lower it by about 10 meV per atom).", "The crystal lies 6 meV per atom above another structure of this formula, one built by analogy in space group P31m. That structure has a formation energy of −0.555 eV per atom and 15.6 Å³ per atom, and is listed with 18 atoms in its primitive cell. On its own mesh of k-points, that structure's gap is zero in r²SCAN (a full calculation may find another magnetic order).", "The relaxed crystal is itself among the listed phases, one from the Materials Project, and the Materials Project or the COD lists a sample in its space group.", "The magnetic order is undecided, since the lowest states are too close to rank with confidence."]}, "run_times": {"relaxation_and_ground_state": ["r²SCAN single point, 12 runs: from 6 s (4 atoms, 672 k-points, light settings) to 69 s (8 atoms, 360 k-points, spin-polarised, light settings) on 4 vCPUs (Intel Xeon), summing to 7.0 min.", "r²SCAN single point, 8 runs (spin-polarised): from 14 s (8 atoms, 336 k-points, light settings) to 58 s (8 atoms, 1,760 k-points) on 16 vCPUs (AMD EPYC), summing to 4.2 min.", "r²SCAN relaxation, 9 runs: from 34 s (4 atoms, 3,520 k-points, 7 steps) to 4.7 min (4 atoms, 3,520 k-points, spin-polarised, 8 steps) on 16 vCPUs, summing to 18 min.", "r²SCAN relaxation (4 atoms, 600 k-points, 10 steps): 65 s on 4 vCPUs (Intel Xeon).", "r²SCAN relaxation, with its SCF unconverged, 2 runs (4 atoms, 600 k-points, spin-polarised, 1 step): 54 s to 1.8 min each on 16 vCPUs (AMD EPYC).", "r²SCAN single point with band energies (8 atoms, 1,760 k-points, bands at 318 k-points, spin-polarised): 29 s on 16 vCPUs (AMD EPYC).", "Together these used 7.4 vCPU-hours."]}}